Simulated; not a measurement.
{"formula": "MnSO4", "space_group": "Cmcm", "property": "phonon spectrum", "method": {"name": "harmonic phonons by finite displacements in r²SCAN+U", "program": "The DFT code for the forces and phonopy 4.13 for the interpolation, with our own scripts for the force constants and sums", "known_error": "In our tests of r²SCAN on magnetic insulators, mostly with a U, the highest optical frequency at Γ, without any longitudinal shift, was typically 1% from the measured one and at worst 35% (17 crystals), and the entropy, which lacks the spins' part, up to 22% too low (4)."}, "notes": ["The force constants are from frozen waves at 8 distinct wavevectors, on a superlattice that is at least 10 Å across.", "The LO–TO splitting is from Born charges and ε∞ found by perturbation theory with PBEsol+U, on the crystal as relaxed in PBEsol+U, with a U of 3.9 eV on Mn, so the longitudinal modes and the highest frequency are less sure than the rest.", "The optical frequencies at Γ are without the shift of the longitudinal modes.", "The sums over the modes are given whether or not the crystal survives to each temperature, and leave out anharmonicity, thermal expansion and the spins' part.", "An instability between the calculated wavevectors could be missed, as could a weak one to a uniform strain.", "The Debye temperature is that of a Debye spectrum with the same mean frequency, and can lie far from the usual one, which rests on the sound waves.", "The dispersion's lines are in the reciprocal axes of the conventional cell, and run from Γ up to the wave that doubles the primitive cell. A point with * is interpolated, which is least sure for the lowest branches, and can make a real mode imaginary. At ζ = 0 the longitudinal modes have their shift for that direction.", "Wavevectors q are in the reciprocal axes of the conventional cell. After ≡ comes the shortest equivalent one.", "The remaining notes are on the crystal's structure and ground state.", "In our tests on oxides of divalent Mn or Ni, the gap in r²SCAN with a U was mostly too narrow, by up to 1.8 eV.", "r²SCAN+U can choose the wrong magnetic order, or give one to a crystal that really has none."], "caution": "The crystal's structure or ground state is in some doubt; see the notes after the results.", "structure": {"cell": {"a": 5.285, "b": 8.078, "c": 6.826}, "sites": [["Mn", "4a", 0, 0, 0], ["S", "4c", 0, 0.3536, 0.25], ["O", "8f", 0, 0.2544, 0.0709], ["O", "8g", 0.2302, 0.4622, 0.25]], "relaxed_in": "r²SCAN+U (U = 1.7 eV on Mn)", "starting_structure": "a measured one from the Crystallography Open Database"}, "values": {"has_imaginary_modes": false, "highest_frequency_cm-1": 1250, "optical_frequencies_at_gamma_cm-1": [98, 102, 129, 130, 142, 161, 174, 185, 189, 199, 220, 240, 279, 293, 297, 437, 455, 464, 473, 587, 589, 591, 593, 647, 662, 979, 984, 996, 1010, 1110, 1117, 1168, 1240], "highest_longitudinal_frequency_at_gamma_cm-1": 1250, "frequencies_at_zone_boundary_cm-1": {"q = (1, 0, 0) ≡ (0, 1, 0)": [60, 61, 110, 126, 130, 141, 142, 145, 149, 175, 183, 201, 214, 228, 232, 234, 270, 277, 450, 454, 460, 489, 581, 594, 596, 600, 655, 662, 987, 992, 1005, 1020, 1161, 1182, 1200, 1217], "q = (1, 0, 1/2) ≡ (0, 1, 1/2)": [72, 72, 122, 122, 139, 139, 145, 145, 175, 175, 178, 178, 216, 216, 224, 224, 276, 276, 455, 455, 472, 472, 589, 589, 594, 594, 660, 660, 989, 989, 1012, 1012, 1171, 1171, 1206, 1206], "q = (1/2, 1/2, 0)": [77, 77, 105, 114, 120, 156, 157, 161, 175, 186, 187, 195, 223, 230, 232, 258, 280, 290, 441, 445, 468, 487, 586, 591, 595, 601, 643, 665, 972, 974, 1037, 1066, 1118, 1188, 1196, 1202], "q = (0, 0, 1/2)": [79, 79, 79, 79, 106, 106, 118, 118, 166, 166, 196, 196, 228, 228, 239, 239, 330, 330, 446, 446, 467, 467, 589, 589, 591, 591, 666, 666, 981, 981, 1003, 1003, 1112, 1112, 1248, 1248], "q = (1/2, 1/2, 1/2)": [90, 90, 116, 116, 138, 138, 154, 154, 181, 181, 193, 193, 227, 227, 240, 240, 279, 279, 443, 443, 479, 479, 589, 589, 594, 594, 657, 657, 973, 973, 1055, 1055, 1130, 1130, 1215, 1215]}, "dispersion_cm-1": {"(ζ, 0, 0)": {"ζ = 0": [0, 0, 0, 102, 111, 129, 130, 142, 161, 174, 189, 199, 220, 240, 279, 286, 293, 297, 437, 455, 464, 473, 589, 591, 593, 593, 647, 662, 979, 984, 996, 1110, 1117, 1151, 1168, 1240], "ζ = 1/2*": [89, 96, 104, 117, 125, 130, 155, 167, 173, 178, 205, 221, 223, 228, 235, 249, 272, 274, 437, 450, 468, 487, 586, 591, 594, 603, 649, 659, 971, 976, 1037, 1078, 1126, 1176, 1190, 1209], "ζ = 1": [60, 61, 110, 126, 130, 141, 142, 145, 149, 175, 183, 201, 214, 228, 232, 234, 270, 277, 450, 454, 460, 489, 581, 594, 596, 600, 655, 662, 987, 992, 1005, 1020, 1161, 1182, 1200, 1217]}, "(0, ζ, 0)": {"ζ = 0": [0, 0, 0, 98, 102, 129, 130, 142, 161, 174, 185, 189, 199, 240, 245, 293, 297, 323, 437, 464, 465, 473, 587, 591, 593, 601, 647, 662, 984, 990, 996, 1010, 1110, 1168, 1219, 1240], "ζ = 1/2*": [50, 61, 103, 105, 113, 121, 140, 143, 155, 166, 184, 197, 217, 235, 238, 253, 293, 296, 448, 457, 458, 483, 583, 593, 594, 601, 643, 668, 988, 990, 1000, 1015, 1131, 1174, 1214, 1228], "ζ = 1": [60, 61, 110, 126, 130, 141, 142, 145, 149, 175, 183, 201, 214, 228, 232, 234, 270, 277, 450, 454, 460, 489, 581, 594, 596, 600, 655, 662, 987, 992, 1005, 1020, 1161, 1182, 1200, 1217]}, "(0, 0, ζ)": {"ζ = 0": [0, 0, 0, 98, 102, 130, 136, 142, 174, 185, 189, 190, 199, 220, 240, 279, 297, 340, 437, 455, 464, 473, 587, 589, 591, 593, 662, 667, 979, 984, 996, 1010, 1110, 1117, 1240, 1250], "ζ = 1/4*": [39, 45, 59, 96, 101, 115, 127, 150, 155, 180, 184, 199, 214, 224, 241, 257, 314, 339, 439, 453, 464, 471, 588, 589, 591, 593, 663, 668, 980, 983, 998, 1008, 1111, 1115, 1243, 1250], "ζ = 1/2": [79, 79, 79, 79, 106, 106, 118, 118, 166, 166, 196, 196, 228, 228, 239, 239, 330, 330, 446, 446, 467, 467, 589, 589, 591, 591, 666, 666, 981, 981, 1003, 1003, 1112, 1112, 1248, 1248]}}, "density_of_states": {"bin_width_cm-1": 100, "percent_of_modes": [7, 24, 18, 1, 11, 10, 6, 0, 0, 6, 5, 6, 5]}, "mean_frequency_cm-1": 484, "mean_frequency_by_element_cm-1": {"Mn": 175, "S": 689, "O": 511}, "debye_temperature_of_the_mean_frequency_K": 929, "widest_gap_cm-1": 302, "branch_groups": [{"branches": 18, "range_cm-1": [0, 340], "kinetic_energy_percent": {"O": 56, "Mn": 33, "S": 11}}, {"branches": 4, "range_cm-1": [436, 489], "kinetic_energy_percent": {"O": 98}}, {"branches": 4, "range_cm-1": [581, 606], "kinetic_energy_percent": {"O": 75, "S": 24}}, {"branches": 2, "range_cm-1": [643, 668], "kinetic_energy_percent": {"O": 79, "S": 20}}, {"branches": 8, "range_cm-1": [970, 1250], "kinetic_energy_percent": {"O": 67, "S": 33}}], "zero_point_energy_meV_per_atom": 90.0, "vibrational_free_energy_meV_per_atom": {"50 K": 90, "100 K": 88, "200 K": 79, "298 K": 64, "600 K": -15, "1000 K": -172}, "vibrational_entropy_J_per_K_mol_atoms": {"50 K": 1.3, "100 K": 5.0, "200 K": 12.2, "298 K": 18.1, "600 K": 31.5, "1000 K": 43.0}, "isochoric_heat_capacity_J_per_K_mol_atoms": {"50 K": 3.1, "100 K": 7.8, "200 K": 13.2, "298 K": 16.5, "600 K": 21.5, "1000 K": 23.5}, "isochoric_specific_heat_at_298_K_J_per_g_K": 0.654, "mean_on_site_force_constant_N_per_m": {"Mn": 126, "S": 1236, "O": 362}, "rms_displacement_along_one_axis_at_298_K_Å": {"Mn": 0.097, "S": 0.08, "O": 0.105}, "rms_displacement_along_one_axis_at_0_K_Å": {"Mn": 0.047, "S": 0.042, "O": 0.061}, "rms_displacement_by_axis_at_298_K_Å": {"Mn": {"a": 0.106, "b": 0.094, "c": 0.089}, "S": {"a": 0.071, "b": 0.079, "c": 0.088}, "O": {"a": 0.102, "b": 0.107, "c": 0.106}}}, "measured": ["The measured heat capacity is 16.75 J/(K·mol of atoms), at 298.15 K (assessed by DeKock, Bureau of Mines Information Circular 8910, 1982).", "A measured heat capacity is at constant pressure, and so tends to lie above one at constant volume. It also includes any share of the spins and of the conduction electrons.", "Measured: heat capacity 100 J/(mol K) (orthorhombic, 298 K).", "Measured: heat capacity 16.75 J/(K·mol of atoms) (298.15 K, evaluated compilation).", "Measured: heat capacity 100.2 J/(mol K) (298 K).", "Measured: standard entropy 26.8 cal/(mol K) (298 K, calorimetry)."], "ground_state": {"method": "r²SCAN+U", "program": "dft", "energy_above_hull_meV_per_atom": 0, "magnetic_order": "antiferromagnetic"}, "notes_on_the_results": {"notes": ["The zone's boundary is listed only where a wave doubles the cell. The softest mode there has 65% of its kinetic energy on Mn and 28% on O. Mn moves furthest.", "The forces are those of its calculated antiferromagnetic order at 0 K.", "The remaining notes are on the crystal's structure and ground state.", "In rougher runs, whose k-points may differ, another magnetic order lies only 1.2 meV per Mn above the one that is given, and has a gap in r²SCAN+U that is about 0.6 eV narrower."]}, "run_times": {"this_property": ["r²SCAN+U single point (12 atoms, 128 k-points, spin-polarised): 18 s on 4 vCPUs (AMD EPYC).", "r²SCAN+U single point, 45 runs (spin-polarised): from 10 s (12 atoms, 128 k-points) to 35 s (24 atoms, 64 k-points) on 16 vCPUs (AMD EPYC), summing to 15 min.", "r²SCAN+U single point, 29 runs (spin-polarised): from 19 s (24 atoms, 64 k-points) to 62 s (48 atoms, 32 k-points) on 16 vCPUs (AMD EPYC), summing to 17 min.", "PBEsol+U single point, 2 runs (12 atoms, spin-polarised): 11 s (60 k-points) and 25 s (288 k-points) on 4 vCPUs (Intel Xeon Platinum 8488C).", "PBEsol+U relaxation (12 atoms, 60 k-points, spin-polarised, 6 steps): 9 s on 4 vCPUs (AMD EPYC 9R45).", "PBEsol+U single point with band energies, 2 runs (12 atoms, 288 k-points, spin-polarised): 25 s (bands at 48 k-points) and 35 s (bands at 125 k-points) on 4 vCPUs (Intel Xeon 6975P-C).", "PBEsol+U DFPT permittivity and Born charges with their ground state (12 atoms, 60 k-points, spin-polarised): 2.5 min on 4 vCPUs (Intel Xeon Platinum 8375C).", "phonopy, phonon spectrum and thermal properties from given force constants (12 atoms): 4 s on 4 vCPUs (AMD EPYC).", "phonopy, phonon density of states from given force constants (12 atoms): 2 s on 4 vCPUs (AMD EPYC).", "phonopy, phonon dispersion from given force constants (12 atoms): 2 s on 4 vCPUs (AMD EPYC).", "Together these used 8.8 vCPU-hours."]}}